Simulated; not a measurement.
{"formula": "AuGe", "space_group": "P6_3/mmc", "property": "Bader charges", "method": {"name": "r²SCAN, with Bader's analysis of the density", "program": "our DFT code", "known_error": "In our tests on over 100 crystals, our DFT code's and VASP's mean charges of an element differed by 0.01 e in the median, and by about 0.3 e at most, in perchlorates, where our DFT code's match a calculation with all the electrons."}, "notes": ["A Bader charge is not an oxidation state: in a salt it's usually smaller, and in an alloy it also counts how the atoms share the space.", "Our own script averages the atoms' charges, and gives any maximum of the density on a bond between two like atoms of a non-metal or metalloid to those atoms.", "Electrons between the atoms, as in an electride, count as an atom's unless the density has a maximum there.", "The values leave out spin–orbit coupling."], "caution": "The crystal's structure or ground state is in some doubt; see the notes after the results.", "structure": {"cell": {"a": 4.03, "c": 5.584}, "sites": [["Au", "2a", 0, 0, 0], ["Ge", "2c", "1/3", "2/3", 0.25]], "relaxed_in": "r²SCAN", "starting_structure": "a calculated one from the Alexandria database"}, "values": {"mean_charges_e": {"Au": -0.46, "Ge": 0.46}, "mean_basin_volumes_Å3": {"Au": 21.7, "Ge": 17.6}}, "ground_state": {"method": "r²SCAN", "program": "our DFT code", "energy_above_hull_meV_per_atom": 116, "magnetic_order": "none"}, "notes_on_the_results": {"notes": ["The remaining notes are on the crystal's structure and ground state.", "The crystal's relaxation began in space group Pnma with 8 atoms in the primitive cell, and ended within 0.03 Å of the higher symmetry of space group P6_3/mmc.", "Started from a learned potential's guess instead, DFT relaxes the crystal into another form, with space group Pnma and 20.47 Å³ per atom, which is 14 meV per atom lower, and which the energy above the hull doesn't count."]}, "run_times": {"this_property": ["Our DFT code, r²SCAN single point with Bader charges (4 atoms, 3,468 k-points): 17 s on 4 vCPUs (AMD EPYC)."]}}